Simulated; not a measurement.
{"film": "amorphous In–Ga–Zn oxide (In:Ga:Zn = 2:2:1)", "defect": "one added H", "method": "Plane-wave PAW DFT in VASP 6.6.1, with the potentials In_d, Ga_d_GW, Zn, O and H, at 450 eV, in a periodic amorphous cell of about 72 metal atoms, made self-consistent at the one k-point (¼, ¼, ¼). Each run begins with a rough one in PBEsol, which in a charged cell gives a BRMIX warning, as it starts from neutral atoms. Every run is a single point at a structure that r²SCAN relaxed in our DFT code, in a cell that a learned potential had quenched. A defect's structure is a minimum from a search about one site. It needn't be the lowest there, nor its charge the stable one. The cell has one defect for about 100 O, and a uniform background cancels any charge. Its O are matched to the perfect film's by the least movement, which also names any vacant site, and a distance from the defect is from the nearest of that site and its H. r²SCAN and LAK are meta-GGAs, and HSE06 is a screened hybrid. A shift is a core electron's binding energy, as XPS sees it, less its element's mean in the perfect cell. An initial-state shift has no hole, and is that of the depth of r²SCAN's 1s level, for the metals too. A shift with the hole comes from the cost in total energy of taking an electron from one atom's O 1s, In 3d, Ga 2p or Zn 2p shell and out of the cell, while the valence electrons relax, without spin, and the atoms and the other core electrons are held. That cost less the 1s level's depth is set against its mean over eight O, or two atoms of that metal, drawn at random from the perfect cell, and the difference is added to the initial-state shift. A defect's cell is aligned with the perfect one on the levels of the half of the atoms that lie furthest from the defect. The atoms described are any hydroxyl's O, the nearest metal to any H on metal and, where electrons are trapped, the nearby metal or pair of metals whose spheres gain most s electrons in r²SCAN. Beside an H, those must also match the metals that hold the electrons in our DFT code. If that leaves no O or no metal, the most changed one is added, which is that within 4 Å whose 1s level the defect moves most, up or down. In, Ga and Zn count as bonded to O within 2.65, 2.35 and 2.5 Å, and to H within 2.45, 2.2 and 2.25, and H to O within 1.3.", "film's_making": "The film is modelled by 8 cubic, periodic and stoichiometric cells of 168 atoms, with no surface and no hydrogen of their own. A learned potential cooled each from a melt, at 10 K/ps from 1,900 to 700 K, at no pressure. r²SCAN relaxed the cells to zero pressure, though a cube keeps a shear stress of about 1 GPa, and aged them: it put a vacancy (neutral, and +2) or a proton at each O, or a hydride beside each metal atom, relaxed, undid that and relaxed again, and kept any form that was over 0.04 eV lower with no O–O or metal–metal bond. A wider search can still find lower ones. A sputtered or ALD film isn't made so, and its structure may differ.", "known_errors": "An initial-state shift can have the wrong sign beside a defect: in our first 450 or so defects, r²SCAN's hole added 0.4 to 1.0 eV at a hydroxyl, and took 0.3 to 1.0 eV from a metal with trapped electrons, 0.2 ± 0.1 from a hydride's metal and 0.1 ± 0.2 from an O beside a vacancy. Beside a charged defect that was alone, with no free carriers, the shifts would be roughly 0.2 eV higher for each positive charge and lower for each negative one, which can be 100% of them, and that isn't added. The few drawn atoms leave the zero of the shifts with a hole unsure by about 0.04 eV, or 8% of a shift of 0.5 eV. In five defects' cells, a cutoff of 600 eV or four k-points moved r²SCAN's shifts by at most 0.01 eV, or 2% of their mean size. Between gases, such shifts were within about 5% of those of PySCF with all electrons, though each metal had only two or three gases. No larger cell was tried, and no second code has repeated a film.", "lab_check": "Against hydroxyls' measured O 1s shifts in eight crystalline hydroxides and oxyhydroxides, r²SCAN's were 14% (0.16 eV) off on average, mostly too small, which passes our bar of 25%. LAK's and HSE06's were 12% off. In amorphous InGaZnO₄, ZnGa₂O₄ and ZnAl₂O₄, seven separations of O 1s from a metal's line, less the same in that metal's own oxide, were 92% (0.23 eV) off in r²SCAN, which misses that bar, though the sources themselves scatter by 0.1 to 0.3 eV. The shifts of metal–metal bonds in GaSe and InSe had the right sign and were 33% too small, but are too few for a test. No shift at a vacancy or a hydride was checked.", "series": "XPS shifts: added H atoms in amorphous In–Ga–Zn oxide (In:Ga:Zn = 2:2:1)", "cell": {"name": "cell 8, site 84", "atoms_with_no_defect": "In28 Ga28 Zn14 O98", "side_Å": 12.98, "film's_density_g/cm³": 5.88}, "charge": "−1", "hydrogen_is": "H on metal", "atoms_within_4_Å_of_the_defect_or_described_below,_by_their_numbers_in_this_cell,_xyz_in_Å": "H 168: 0.00 0.00 0.00; In 13: -1.57 -0.67 -0.39; O 135: 1.54 1.73 0.96; Ga 42: 0.66 0.95 2.43; O 154: 0.16 -0.83 2.57; O 106: -1.39 -0.03 -2.42; O 89: -1.25 2.62 0.02; In 26: 0.66 2.76 -0.68; O 95: 1.59 -1.17 -2.18; O 133: -2.69 -0.10 1.33; O 152: -1.25 -2.73 0.06; Ga 29: 1.52 -2.02 2.16; O 144: 1.74 1.76 -2.29; O 99: 2.15 -2.56 0.49; O 79: -0.69 2.01 3.04; In 4: -2.01 -1.34 2.82; Ga 31: 2.73 0.25 -2.50; Ga 47: 2.23 -2.67 -1.35; In 15: 0.02 -1.27 -3.53; O 117: -3.52 -1.29 -1.27; Ga 38: -1.24 1.43 -3.52", "about_this_form": ["This form came from a search for H on metal, which usually isn't the lowest at this charge: in r²SCAN a hydroxyl beside a metal–metal bond is often lower.", "The film doesn't go back once this defect is undone, so its changes include a lasting rearrangement."], "atoms": [{"line": "O 1s of atom 89", "is": "the most changed O within 4 Å", "neighbours_(and_how_many_O_each_metal_has)": "Zn at 1.93 Å (4 O), Zn at 1.96 Å (4 O), In at 2.05 Å (6 O)", "from_the_defect_Å": 2.9, "in_the_perfect_film": "Zn at 1.94 Å (4 O), Zn at 1.97 Å (5 O), In at 2.04 Å (6 O)", "moved_from_there_Å": 0.11, "initial-state_shift_in_r²SCAN_eV": -0.53, "of_which_the_change_from_the_perfect_film_eV": 0.19, "shift_with_the_hole_eV": {"r²SCAN": -0.7, "LAK": -0.74, "HSE06": -0.76}}, {"line": "In 3d of atom 13", "is": "the nearest metal to an H on metal", "neighbours": "O at 2.13, 2.13, 2.14 and 2.22 Å; H at 1.75 Å; nearest metal In at 3.31 Å", "from_the_defect_Å": 1.75, "in_the_perfect_film": "O at 2.05, 2.07, 2.13, 2.14 and 2.25 Å; nearest metal In at 3.16 Å", "moved_from_there_Å": 0.45, "initial-state_shift_in_r²SCAN_eV": -0.48, "of_which_the_change_from_the_perfect_film_eV": -0.07, "shift_with_the_hole_eV": {"r²SCAN": -0.62, "LAK": -0.66, "HSE06": -0.68}}], "other_atoms_within_4_Å": {"columns": "the atom (and its neighbours), its distance from the defect in Å, its initial-state shift in r²SCAN, and the change in that from the perfect film, in eV", "rows": ["O 135 (InGa2) 2.51 0.27 -0.08", "Ga 42 (4 O) 2.69 0.23 0.00", "O 154 (InGa2) 2.70 0.57 -0.13", "O 106 (In2Ga) 2.80 -0.42 -0.14", "In 26 (6 O) 2.92 0.17 0.06", "O 95 (InGa2) 2.94 0.34 0.11", "O 133 (In3) 3.00 -0.32 -0.10", "O 152 (In3) 3.00 -0.49 -0.05", "Ga 29 (4 O) 3.33 0.09 0.01", "O 144 (In2Ga) 3.38 -0.04 0.04", "O 99 (InGa2) 3.38 -0.21 -0.03", "O 79 (Ga2Zn) 3.71 0.53 -0.05", "In 4 (5 O) 3.71 0.32 0.05", "Ga 31 (4 O) 3.71 -0.04 0.00", "Ga 47 (4 O) 3.73 -0.12 0.10", "In 15 (5 O) 3.75 0.08 0.14", "O 117 (In2Ga) 3.96 -0.27 -0.01", "Ga 38 (4 O) 3.99 0.17 -0.04"]}, "initial-state_shifts_in_r²SCAN_of_the_cell's_98_O": {"mean_change_from_the_perfect_film_of_the_11_within_4_Å_eV": -0.02, "greatest_eV": {"here": 0.91, "at_the_same_sites_in_the_perfect_film": 0.91}, "number_over_+0.8_eV": {"here": 1, "at_the_same_sites_in_the_perfect_film": 1}}, "rough_addition_to_the_shifts_beside_the_defect_if_it_were_alone,_with_no_background_or_free_carriers,_as_a_point_charge_in_the_film's_calculated_static_permittivity_eV": -0.2, "mean_seconds_for_one_hole_on_16_vCPUs,_with_the_last_two_starting_from_r²SCAN's_orbitals": {"the start in PBEsol": 284, "r²SCAN": 461, "LAK": 487, "HSE06": 2328}, "run_times": ["r²SCAN ground state, with core levels and field gradients, in VASP, 2 runs (168 to 169 atoms): 729 to 929 s each on 16 vCPUs (AMD EPYC, Intel Xeon).", "single points with a core hole in r²SCAN, then LAK, then HSE06, in VASP, 2 runs (169 atoms): 3,362 to 3,762 s each on 16 vCPUs (Intel Xeon).", "LAK ground state, with core levels and field gradients, in VASP (169 atoms): 706 s on 16 vCPUs (Intel Xeon).", "HSE06 ground state, with core levels and field gradients, in VASP (169 atoms): 2,777 s on 16 vCPUs (Intel Xeon)."]}